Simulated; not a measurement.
{"material": "amorphous SiO₂/largely crystalline HfO₂ with an oxide layer of 75% Sr and 25% Lu", "family": "dipole layers between amorphous silica and largely crystalline hafnia", "design": {"dopant": "Sr", "codopant": "Lu", "share": 25}, "added_cations_1e14_per_cm2": {"Lu": 1.81, "Sr": 5.44}, "method": "Learned potentials made this structure. NEP89 quenched the two films, and PET-MAD relaxed them, and then, with every mass set to 25 u, melted the middle of the stack at 5000 K, held it at 3200 K for 4.5 ps, cooled it to 1400 K in 9 ps and then to 100 K, and relaxed it. r²SCAN at 500 eV (PAW, Γ point, dipole correction) then relaxed it for up to 12 steps, towards 0.12 eV/Å. Atoms tagged 0 stayed where the potentials put them, and those tagged 2 moved as one body. The undoped stacks' and crystalline oxides' values were calculated beforehand in the DFT code, with the same PAW files. A threshold shift is the vacuum step of a blank, which is the same stack with a layer of HfO₂, less this stack's.", "check_against_measurements": "This method missed its check: for six elements, differences between mean shifts were 0.32 V off, where 0.25 was allowed and predicting no change gives 0.44. That supports a large change's direction, and not its size. The other quantities are unchecked. No measured shift was compared for Lu. Measured with Sr alone, in other stacks: the most negative of five caps of unknown dose (Kirsch et al., Applied Physics Letters, 2008), whose shifts were 0.25 to 0.6 V in size (Sivasubramani et al., VLSI Symposium 2007).", "limits": "There is no silicon channel, gate metal or fixed charge, and the layer was put at the interface by hand. The potentials have no explicit long-range electrostatics. PET-MAD's energies favour large dipoles more than r²SCAN's do, so it probably exaggerates differences between layers. The slab's free faces can set its gap. The melt's height is fixed by an assumed volume for each oxide, which the added thickness mostly repeats.", "note": "This is one small glass. Its step scatters from glass to glass by 0.6 to 1.2 V, depending on the layer, so only the mean of many is a prediction. A state's shares are as the DFT code divides it among the atoms, and another division would give other shares.", "zero_of_the_shifts": "The blank only adds HfO₂ to HfO₂, which should shift nothing, yet its vacuum step lies 0.26 ± 0.05 V from that of the stack with no layer, for an unknown cause. So the zero of these shifts is unsure by about that much, and those from the blank were mostly more negative than the measured ones.", "threshold_shift_of_all_cells_V": {"mean": -1.041, "standard_error": 0.085, "cells": 128, "mean_from_the_stack_with_no_layer": -0.776}, "r2SCAN": {"vacuum_step_hafnia_less_silica_eV": 0.34, "slab_gap_eV": 3.733, "highest_filled_state_shares": {"O": 0.95, "Si": 0.0, "Hf": 0.05, "Lu": 0.0, "Sr": 0.0}, "lowest_empty_state_shares": {"O": 0.65, "Si": 0.16, "Hf": 0.11, "Lu": 0.01, "Sr": 0.06}, "threshold_shift_V": -1.631, "largest_force_left_eV_per_angstrom": 0.084, "dopants": {"Lu": {"effective_coordination_number": 5.1, "oxygen_bond_angstrom": 2.219, "share_of_its_oxygens_on_Si": 0.5, "share_of_its_oxygens_on_Hf": 0.5}, "Sr": {"effective_coordination_number": 5.6, "oxygen_bond_angstrom": 2.542, "share_of_its_oxygens_on_Si": 0.5, "share_of_its_oxygens_on_Hf": 0.64}}, "Si_O_Si_bridges": 40, "oxygens_on_one_Si": 16, "O_O_bonds": 0}, "structure_from_the_learned_potentials": {"cell_angstrom": [10.5, 10.5, 29.0], "elements": "O Si O Si O O O Si Si Si Si O O O O O O O Si O O O O O O O O Si Si O O O Si Si Si Si O O O O O Si O Si Si O O Si O O O Si Si Si O O Si O O O O O O O O O O Si Si O O Si O O O Hf Hf O O O O Hf Hf O O Hf O O O Hf Hf O Hf O O O O O O Hf Hf Hf O Hf Hf O O O O O O O O O Hf Hf Hf O O O O Hf Hf O O O Hf O O Hf O Hf Hf O Hf O O O O Hf O O O O Lu O O Sr Sr O O Sr O Lu O O O Sr O Sr Sr", "tags": "00011100100010000111001100100010110000110000111000011111110011111011111012211122112222122111112111222211121111111112222122222211112121212212222211111111111111111", "positions_angstrom": [[5.39, 8.342, 5.846], [2.246, 3.444, 5.93], [2.34, 6.485, 7.914], [10.193, 8.266, 14.292], [7.601, 8.278, 9.221], [10.196, 9.768, 10.079], [1.194, 2.421, 5.212], [0.856, 8.887, 6.428], [7.768, 4.578, 10.118], [4.861, 2.137, 6.544], [2.404, 6.354, 6.284], [0.125, 1.775, 7.537], [7.765, 10.375, 10.687], [1.341, 10.381, 5.99], [5.27, 7.155, 8.161], [6.27, 3.005, 6.556], [5.158, 4.375, 8.404], [2.63, 2.311, 12.089], [0.68, 0.447, 10.666], [3.332, 4.622, 12.597], [3.773, 2.955, 5.637], [7.704, 4.504, 8.44], [6.565, 5.12, 13.024], [3.126, 8.326, 12.554], [3.962, 6.274, 5.916], [1.108, 8.76, 8.025], [2.668, 7.763, 10.075], [6.443, 4.4, 7.409], [5.823, 9.786, 6.459], [7.312, 9.922, 5.87], [5.046, 2.581, 10.536], [1.628, 7.661, 5.69], [6.382, 1.746, 16.565], [2.521, 3.831, 11.48], [0.986, 2.712, 8.517], [5.941, 8.342, 9.017], [6.418, 5.698, 6.417], [5.719, 9.681, 8.088], [9.919, 9.687, 13.438], [9.479, 3.93, 17.613], [4.353, 1.982, 8.095], [0.433, 1.247, 6.034], [5.031, 0.62, 5.986], [8.786, 10.09, 6.423], [6.3, 6.257, 11.899], [5.086, 8.675, 10.372], [10.304, 1.52, 14.793], [1.553, 7.498, 8.927], [9.752, 8.802, 6.16], [9.444, 0.815, 5.571], [1.853, 4.984, 5.594], [3.859, 7.884, 11.17], [0.099, 5.123, 10.231], [0.242, 0.612, 13.541], [0.03, 1.156, 12.012], [0.164, 6.882, 13.599], [2.836, 0.74, 12.37], [4.723, 6.64, 11.763], [0.121, 3.906, 9.164], [8.699, 10.322, 8.039], [6.61, 5.674, 10.423], [6.967, 5.938, 15.618], [1.077, 4.641, 11.47], [9.101, 5.312, 10.748], [1.201, 1.639, 9.703], [2.088, 3.343, 7.528], [0.409, 6.598, 9.615], [8.594, 9.601, 9.572], [4.348, 3.224, 9.27], [2.95, 3.845, 9.893], [4.264, 0.33, 13.008], [5.295, 6.881, 6.559], [6.338, 0.729, 20.084], [7.74, 0.519, 23.784], [7.411, 9.269, 21.971], [7.69, 4.302, 16.669], [5.151, 6.704, 15.683], [0.844, 7.54, 20.227], [10.18, 0.524, 23.733], [4.883, 9.276, 21.774], [2.225, 9.292, 18.585], [1.761, 8.106, 16.98], [1.049, 4.019, 22.259], [2.489, 4.018, 23.786], [4.93, 7.524, 23.733], [8.885, 5.769, 23.359], [0.93, 3.743, 20.012], [7.739, 4.019, 23.788], [2.162, 2.269, 21.972], [1.531, 2.161, 19.07], [3.556, 9.198, 14.32], [6.371, 3.04, 15.577], [0.149, 3.133, 16.157], [7.049, 2.511, 17.925], [2.49, 0.518, 23.786], [0.05, 1.547, 17.731], [2.156, 10.394, 11.149], [8.696, 9.786, 19.136], [7.412, 2.271, 21.972], [3.634, 5.769, 23.36], [3.635, 9.268, 23.359], [6.299, 4.021, 22.261], [3.183, 9.768, 16.245], [3.027, 4.766, 17.005], [0.24, 9.228, 19.575], [2.162, 9.269, 21.971], [3.433, 1.355, 19.324], [6.286, 3.937, 20.169], [1.81, 6.196, 17.587], [4.082, 5.071, 15.292], [4.942, 1.463, 17.324], [4.293, 4.104, 18.576], [9.079, 4.265, 15.15], [2.97, 7.386, 15.214], [5.219, 2.42, 19.363], [1.048, 0.519, 22.26], [8.885, 2.27, 23.361], [10.18, 4.025, 23.73], [10.134, 2.276, 21.775], [5.346, 8.465, 14.614], [7.74, 7.519, 23.785], [1.049, 7.52, 22.258], [8.885, 9.269, 23.36], [2.489, 7.518, 23.784], [10.133, 9.278, 21.774], [10.133, 5.778, 21.774], [6.852, 9.332, 19.634], [0.777, 0.596, 20.146], [7.276, 5.508, 18.254], [5.665, 5.706, 19.273], [2.162, 5.768, 21.971], [3.903, 10.297, 18.002], [6.299, 7.519, 22.26], [5.549, 9.285, 18.187], [6.298, 0.519, 22.259], [7.112, 0.492, 15.932], [7.412, 5.768, 21.973], [10.18, 7.524, 23.73], [4.646, 6.474, 17.578], [3.634, 2.268, 23.361], [4.884, 2.275, 21.777], [4.929, 4.023, 23.732], [4.93, 0.521, 23.732], [4.883, 5.778, 21.776], [2.144, 5.812, 13.919], [2.022, 3.054, 17.295], [1.877, 0.316, 13.677], [9.249, 10.144, 16.587], [7.236, 9.541, 13.215], [6.374, 7.446, 20.118], [7.676, 3.159, 10.775], [6.874, 1.562, 9.364], [0.742, 8.841, 15.372], [8.373, 5.998, 13.948], [10.436, 8.299, 17.787], [1.448, 4.492, 15.371], [7.338, 7.383, 12.412], [8.813, 2.061, 19.659], [8.702, 8.012, 14.858], [10.253, 5.73, 19.18], [5.37, 3.143, 12.992]]}, "structure_after_r2SCAN": {"cell_angstrom": [10.5, 10.5, 29.0], "elements": "O Si O Si O O O Si Si Si Si O O O O O O O Si O O O O O O O O Si Si O O O Si Si Si Si O O O O O Si O Si Si O O Si O O O Si Si Si O O Si O O O O O O O O O O Si Si O O Si O O O Hf Hf O O O O Hf Hf O O Hf O O O Hf Hf O Hf O O O O O O Hf Hf Hf O Hf Hf O O O O O O O O O Hf Hf Hf O O O O Hf Hf O O O Hf O O Hf O Hf Hf O Hf O O O O Hf O O O O Lu O O Sr Sr O O Sr O Lu O O O Sr O Sr Sr", "tags": "00011100100010000111001100100010110000110000111000011111110011111011111012211122112222122111112111222211121111111112222122222211112121212212222211111111111111111", "positions_angstrom": [[5.39, 8.342, 5.846], [2.246, 3.444, 5.93], [2.34, 6.485, 7.914], [10.179, 8.293, 14.106], [7.598, 8.282, 9.211], [10.186, 9.752, 10.044], [1.194, 2.421, 5.212], [0.856, 8.887, 6.428], [7.752, 4.589, 10.115], [4.861, 2.137, 6.544], [2.404, 6.354, 6.284], [0.125, 1.775, 7.537], [7.746, 10.396, 10.662], [1.341, 10.381, 5.99], [5.27, 7.155, 8.161], [6.27, 3.005, 6.556], [5.158, 4.375, 8.404], [2.61, 2.314, 12.019], [0.69, 0.429, 10.594], [3.366, 4.624, 12.506], [3.773, 2.955, 5.637], [7.704, 4.504, 8.44], [6.565, 5.118, 12.909], [3.058, 8.286, 12.496], [3.962, 6.274, 5.916], [1.108, 8.76, 8.025], [2.67, 7.785, 10.037], [6.443, 4.4, 7.409], [5.823, 9.786, 6.459], [7.312, 9.922, 5.87], [5.026, 2.577, 10.525], [1.628, 7.661, 5.69], [6.295, 1.702, 16.336], [2.529, 3.83, 11.428], [0.986, 2.712, 8.517], [5.941, 8.342, 9.017], [6.418, 5.698, 6.417], [5.719, 9.681, 8.088], [9.907, 9.702, 13.248], [9.394, 3.912, 17.407], [4.353, 1.982, 8.095], [0.433, 1.247, 6.034], [5.031, 0.62, 5.986], [8.786, 10.09, 6.423], [6.27, 6.28, 11.83], [5.073, 8.697, 10.357], [10.221, 1.531, 14.624], [1.553, 7.498, 8.927], [9.752, 8.802, 6.16], [9.444, 0.815, 5.571], [1.853, 4.984, 5.594], [3.843, 7.891, 11.137], [0.091, 5.127, 10.23], [0.208, 0.629, 13.401], [0.029, 1.203, 11.883], [0.113, 6.9, 13.402], [2.826, 0.746, 12.293], [4.69, 6.628, 11.679], [0.121, 3.906, 9.164], [8.699, 10.322, 8.039], [6.613, 5.717, 10.352], [6.94, 5.965, 15.48], [1.087, 4.652, 11.451], [9.094, 5.302, 10.752], [1.258, 1.61, 9.645], [2.088, 3.343, 7.528], [0.406, 6.596, 9.608], [8.58, 9.606, 9.568], [4.342, 3.223, 9.259], [2.936, 3.85, 9.84], [4.247, 0.315, 12.917], [5.295, 6.881, 6.559], [6.185, 0.651, 19.828], [7.598, 0.463, 23.536], [7.27, 9.213, 21.722], [7.613, 4.273, 16.482], [5.108, 6.7, 15.544], [0.713, 7.482, 19.982], [10.039, 0.468, 23.485], [4.741, 9.219, 21.526], [2.168, 9.212, 18.442], [1.702, 8.068, 16.827], [0.907, 3.963, 22.011], [2.347, 3.962, 23.538], [4.788, 7.468, 23.484], [8.744, 5.713, 23.111], [0.793, 3.7, 19.775], [7.598, 3.963, 23.54], [2.02, 2.213, 21.723], [1.433, 2.136, 18.842], [3.487, 9.208, 14.251], [6.267, 3.028, 15.385], [0.086, 3.144, 15.957], [6.99, 2.435, 17.682], [2.348, 0.462, 23.537], [-0.038, 1.545, 17.492], [2.154, 10.372, 11.086], [8.601, 9.754, 18.89], [7.27, 2.214, 21.724], [3.492, 5.712, 23.112], [3.493, 9.211, 23.111], [6.157, 3.964, 22.012], [3.087, 9.777, 16.131], [2.959, 4.759, 16.802], [0.148, 9.186, 19.354], [2.02, 9.213, 21.723], [3.324, 1.333, 19.089], [6.192, 3.865, 19.933], [1.729, 6.16, 17.417], [4.064, 5.064, 15.115], [4.868, 1.383, 17.093], [4.203, 4.057, 18.356], [9.008, 4.256, 14.956], [2.945, 7.371, 15.104], [5.118, 2.368, 19.13], [0.906, 0.463, 22.012], [8.744, 2.214, 23.113], [10.039, 3.968, 23.482], [9.993, 2.22, 21.527], [5.278, 8.488, 14.517], [7.598, 7.463, 23.537], [0.908, 7.463, 22.009], [8.743, 9.213, 23.112], [2.348, 7.462, 23.535], [9.992, 9.222, 21.526], [9.991, 5.722, 21.526], [6.769, 9.273, 19.393], [0.663, 0.565, 19.894], [7.188, 5.44, 18.076], [5.564, 5.648, 19.088], [2.02, 5.712, 21.723], [3.837, 10.236, 17.874], [6.157, 7.463, 22.011], [5.491, 9.207, 17.923], [6.157, 0.462, 22.011], [7.032, 0.49, 15.613], [7.27, 5.712, 21.725], [10.039, 7.468, 23.482], [4.56, 6.439, 17.412], [3.493, 2.212, 23.113], [4.742, 2.219, 21.529], [4.788, 3.967, 23.484], [4.788, 0.465, 23.483], [4.741, 5.722, 21.528], [2.113, 5.858, 13.744], [1.932, 3.058, 17.082], [1.842, 0.355, 13.583], [9.178, 10.153, 16.387], [7.129, 9.62, 13.19], [6.267, 7.4, 19.882], [7.649, 3.167, 10.761], [6.86, 1.574, 9.346], [0.77, 8.838, 15.155], [8.363, 6.03, 13.827], [10.364, 8.301, 17.543], [1.387, 4.524, 15.16], [7.264, 7.437, 12.334], [8.726, 2.041, 19.429], [8.704, 8.059, 14.718], [10.112, 5.688, 18.968], [5.333, 3.153, 13.022]]}, "run_times": ["melt and quench of 2 cells with the learned potential PET-MAD, 64 runs (161 atoms): 2,335 to 5,266 s each on 4 vCPUs (AMD EPYC, Intel Xeon).", "r²SCAN relaxation, 128 runs (161 atoms): 110 to 1,275 s each on 16 vCPUs (AMD EPYC, Intel Xeon).", "HSE06 single point, 4 runs (161 atoms): 382 to 676 s each on 16 vCPUs (AMD EPYC)."]}